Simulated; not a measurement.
{"formula": "Nb4Mo2Ge3C3", "space_group": "C2/c", "property": "orbital make-up of the electronic states", "method": {"name": "r²SCAN, with Löwdin's projections of the states", "program": "our DFT code", "known_error": "In our tests on 61 crystals, our DFT code and VASP agreed within 0.05 eV on a centre and 1 point on a share nine times in ten, but another choice of orbitals often changes a share by 10 to 60% of itself, and typically moves a centre by 0.1 eV, or by 0.3 for an early metal's d and 0.7 for a metal's p."}, "notes": ["Our DFT code projects the states on free atoms' orbitals, made orthogonal by Löwdin's method, and our own script averages over energy, so counts and shares are approximate.", "A shell's centre is the mean energy of the middle 80% of its filled states, over all its element's atoms, and its marks are the means around their 10% and 90% points. Its count includes its share of the bonds, so a formally empty shell has one too.", "Energies are from the Fermi level, and states are counted down to −17 eV. A shell may have gaps between its marks, so its centre is a mean and needn't be a level. Weight in a distant band can pull a mark far out, and the centre too.", "Densities of states are of both spins, and are converged to about 5%, except beside narrow peaks and in dips. Those at the Fermi level are averaged over about 0.1 eV, so beside a steep edge they take in its tail.", "The rest of the states lies in shells that aren't named, such as most elements' outer s, or in no orbital, as between the atoms. Most metals' empty p shells aren't projected on, so their neighbours' counts and shares take in part of that weight."], "structure": {"cell": {"a": 9.672, "b": 5.585, "c": 12.809, "beta": 104.59}, "sites": [["Nb", "8f", 0.1151, 0.0847, 0.0963], ["Nb", "8f", 0.2186, 0.0831, 0.4036], ["Mo", "8f", 0.0553, 0.4166, 0.9161], ["Ge", "4e", 0, 0.892, 0.25], ["Ge", "8f", 0.1547, 0.4289, 0.251], ["C", "4c", 0.25, 0.25, 0], ["C", "8f", 0.0854, 0.2441, 0.4999]], "relaxed_in": "r²SCAN", "starting_structure": "a calculated one from the Open Quantum Materials Database"}, "values": {"filled_shells": {"Nb 4d": {"electrons_per_atom": 4.1, "centre_eV": -3.54, "lower_mark_eV": null, "upper_mark_eV": -0.7}, "Mo 4d": {"electrons_per_atom": 5.2, "centre_eV": -3.49, "lower_mark_eV": null, "upper_mark_eV": -0.7}, "Ge 4s": {"electrons_per_atom": 1.4, "centre_eV": -9.15, "lower_mark_eV": -10.9, "upper_mark_eV": -5.3}, "Ge 4p": {"electrons_per_atom": 2.7, "centre_eV": -3.48, "lower_mark_eV": -7.1, "upper_mark_eV": -1.1}, "C 2p": {"electrons_per_atom": 3.1, "centre_eV": -4.99, "lower_mark_eV": -6.3, "upper_mark_eV": -3.1}}, "states_at_the_fermi_level_per_eV_per_atom": 0.51, "mean_states_per_eV_per_atom_in_ranges_from_the_fermi_level": {"−1.5 to 0 eV": 0.45, "−0.3 to 0 eV": 0.43, "0 to 0.3 eV": 0.57, "0 to 1.5 eV": 0.49}, "shares_at_the_fermi_level_percent": {"Nb 4d": 43, "Mo 4d": 36, "Ge 4p": 12, "C 2p": 5, "Ge 4s": 1, "the rest": 3}, "states_at_the_fermi_level_per_eV_per_atom_of_its_element": {"Nb 4d": 0.67, "Mo 4d": 1.09, "Ge 4s": 0.029, "Ge 4p": 0.24, "C 2p": 0.1}}, "ground_state": {"method": "r²SCAN", "program": "our DFT code", "energy_above_hull_meV_per_atom": 45, "magnetic_order": "none"}, "notes_on_the_results": {"notes": ["Part of Nb 4d lies far down, among the s bands, which pull its lower mark down to −8.5 eV, so that isn't given as a value.", "Part of Mo 4d lies far down, among the s bands, which pull its lower mark down to −7.9 eV, so that isn't given as a value.", "Within 1.5 eV of the Fermi level the density of states, per eV and atom and averaged over about 0.1 eV, is highest (0.79) at the upper end of that range. Within 1.5 eV of the Fermi level it is lowest (0.34) at the lower end of that range."]}, "run_times": {"this_property": ["Our DFT code, r²SCAN single point with density of states (24 atoms, 8×8×8 k-mesh, 14×14×14 k-mesh for the density of states): 6.5 min on 16 vCPUs (Intel Xeon)."]}}